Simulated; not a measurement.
{"fragment": "RhCl3", "formula": "RhCl3", "covered_by": "Si*, 10 in the cell, or 9.9 a nm²", "face": "Rh(111)", "about": "Part of a network of reactions for the thermal atomic layer deposition of Rh on itself. The slab was cut from the crystal at rev-vdW-DF2's lattice (a = 3.811 Å), and is 6.6 Å thick, with its lowest 50% of atoms held. In rev-vdW-DF2's tests of this slab with Cl, CO and an adatom, a finer k-mesh than the energies' moved an energy of adsorption by up to 0.01 eV (0.6%), a wider cell (where the site was the same) by 0.04 eV (2.1%), and more held layers by 0.06 eV (3.0%), where the percentages are of those energies' mean size. The clean slab has no moment in rev-vdW-DF2, but r²SCAN+rVV10 has a magnetic state that is 3 meV an atom lower, which isn't used.", "method": "Plane-wave PAW DFT in our DFT code. rev-vdW-DF2 made the structures and vibrations, from starts that learned potentials proposed, and r²SCAN+rVV10, optB88-vdW and RPBE are single points on those structures. optB88-vdW is close kin to rev-vdW-DF2, so their agreement shows little. RPBE has no dispersion, so it binds large fragments too weakly, to the slab and to each other. A star marks what is adsorbed. Energies are electronic, with no zero-point energy unless they say so. PET-MAD ran with D3 dispersion. The slab is Rh64, with its lowest 32 atoms held, in a cell of 1.01 nm² by 22.5 Å, with a dipole correction. Its k-mesh is 2×2 shifted for structures and 3×3 shifted for energies, which are extrapolated from a Gaussian smearing of 0.2 eV. Each energy had a search for lower electronic states. rev-vdW-DF2's also tested for a magnet, and the other methods have spin only where it found one. In a bond or a structure the slab's atoms are marked (s) and the layer's (l), and z is from the slab's highest atom under the layer alone. Atoms count as bonded within 1.22 times the sum of their covalent radii plus 0.1 Å, and hollows of different stacking aren't told apart. Wavenumbers are with the slab held still, so by the reduced mass the stretch of a bond to one of its atoms is too low, by up to about half where that atom is much the lighter. The layer is held still too, so the stretch of a heavy atom's bond to one of its light atoms can be several times too low. The layer serves as the surface. Its atoms stay near their places in the lowest arrangement found in which all touch the slab, and none of the slab's moves by over about 1.8 Å. Each energy is taken against that layer alone. Whatever the equation names is added to the whole layer. Whether such a layer would form, or last at a process's temperature, isn't tested here.", "the_layer_alone_in_rev-vdW-DF2": {"copies_by_their_bonds": {"Si to 3 Rh": 10}, "contacts_of_bonding_length_between_copies": {"Si–Si": 10}}, "known_errors": ["Against 9 binding energies of H, O and small molecules on Ru, Rh and Ir, derived from measurements, the mean absolute error was 0.33 eV (29% of the mean size) in rev-vdW-DF2, 0.49 (43%) in r²SCAN+rVV10, 0.33 (29%) in optB88-vdW and 0.29 (25%) in RPBE. In rev-vdW-DF2, all of them were too strong. RPBE's error is mostly that of NH₃ and two alkanes, which it binds too weakly or not at all. In rev-vdW-DF2, 7 differences between them of over 0.2 eV (0.61 on average) were 25% off, and 100% had the right sign. So rev-vdW-DF2 missed our pass mark (0.2 eV and 25%, with differences under 50% off and 85% right in sign). Trends between faces are barely tested. No measured case had a halogen, a precursor or a large ligand, or was on Mo or a compound.", "In all 26 whole reactions that were checked against tabulated enthalpies (of metal halides, carbonyls and RuO₄), all four methods put the way from the gaseous precursor to the film too far uphill, by a mean 1.6 to 1.9 eV a molecule (47% to 57% of the mean size). Their spread doesn't show this error, and how it's shared among the steps is unknown.", "That check is of clean faces. Among spectators only two values were checked, water's binding among O on Ru and CO's barrier to burning among O on Rh (with 0.44 of a layer, against the measured 0.5), and the mean absolute error was 0.18 eV (20% of the mean size) in rev-vdW-DF2, 0.33 (37%) in r²SCAN+rVV10, 0.18 (21%) in optB88-vdW and 0.27 (30%) in RPBE. These are too few for a pass.", "A lower arrangement may exist. A fragment that is no step's reactant has seldom had such a start.", "Of 161 random states and tops on covered faces, a search twice as long from another seed found one lower by over 0.1 eV for 29 (18%), by 1.12 eV at most, and only a higher one for 25. It found one for 1 of the 2 that had none.", "In 14 random cases with no spin in the narrower cells, VASP's r²SCAN+rVV10 gave the saddles' heights over their two ends within 0.008 eV of this program's on average (1.0% of their mean size), and 0.04 eV at worst."], "search": "The learned potential PET-MAD relaxed 112 starts, and then 64 changes to the lowest. The starts brought the free molecule down onto the layer, and as that could bond its centre to the surface, 48 more were docked. Another learned potential relaxed the lowest again, with more starts. DFT relaxed 3 of the proposed structures.", "reaction": "RhCl3(g) → RhCl3*", "its_energy_eV": {"covered": {"rev-vdW-DF2": -6.55, "r²SCAN+rVV10": -7.21, "optB88-vdW": -6.44, "RPBE": -5.29, "range": "1.92 eV, 30% of their mean size (0.77 eV without RPBE)", "signs": "agree"}}, "in_rev-vdW-DF2": {"bonded": "Rh to 1 Rh and 4 Si; Cl to 1 Si (×3)", "bonds_to_the_slab_Å": {"Rh1–Si(l)": [2.32, 2.35, 2.37, 2.5], "Rh1–Rh(s)": [3.14], "Cl2–Si(l)": [2.15], "Cl3–Si(l)": [2.13], "Cl4–Si(l)": [2.16]}, "own_bonds_Å": {"Rh1–Cl3": 2.78, "Rh1–Cl4": 2.77}, "bader_charge_e": -2.66, "bader_charges_e": {"Rh1": -0.63, "Cl2": -0.68, "Cl3": -0.68, "Cl4": -0.67}, "work_function_eV": {"the_layer_alone": 5.16, "with_it": 5.06}, "structure_Å": "Rh1 0.00 0.00 2.83; Cl2 -1.54 -2.21 3.82; Cl3 -1.83 1.83 3.85; Cl4 1.82 1.81 3.87; Rh(s) 1.28 0.16 -0.03; Si(l) -1.47 1.70 1.75; Si(l) 1.32 1.66 1.78; Si(l) 1.35 -1.52 1.72; Si(l) -1.36 -1.59 1.76"}, "notes": ["So that value says nothing of the layer's effect, and isn't given."], "doubts": ["Some of these results are doubtful; see the notes after them."], "notes_on_the_results": {"doubts": ["On PET-MAD 100 of 112 starts of RhCl3* broke up, so it may split as it lands. Its state is only the lowest that stayed whole."]}, "run_times": ["a search for a fragment's layers with the learned potential PET-MAD (84 atoms): 1,274 s on 16 vCPUs (AMD EPYC).", "anneals by molecular dynamics, and relaxations with a learned potential, and not DFT (74 atoms): 108 s on one shared H100.", "relaxations with a learned potential, and not DFT, 2 runs (74 to 78 atoms): 1 to 11 s each on one shared H100.", "rev-vdW-DF2 relaxation of a slab in our DFT code, 8 runs (74 to 78 atoms): 38 to 366 s each on 16 vCPUs (AMD EPYC, Intel Xeon).", "rev-vdW-DF2 single point on a slab in our DFT code, with a search for lower electronic states, 3 runs (74 to 78 atoms): 18 to 351 s each on 16 vCPUs (AMD EPYC).", "a search for a fragment's poses with the learned potential PET-MAD (78 atoms): 1,258 s on 16 vCPUs (AMD EPYC).", "r²SCAN+rVV10 single point on a slab in our DFT code, with a search for lower electronic states, 2 runs (74 to 78 atoms): 105 to 160 s each on 16 vCPUs (AMD EPYC).", "optB88-vdW single point on a slab in our DFT code, with a search for lower electronic states, 2 runs (74 to 78 atoms): 39 to 55 s each on 16 vCPUs (AMD EPYC).", "RPBE single point on a slab in our DFT code, with a search for lower electronic states, 2 runs (74 to 78 atoms): 41 to 46 s each on 16 vCPUs (AMD EPYC).", "rev-vdW-DF2 force constants of an adsorbate by finite differences in our DFT code (78 atoms): 287 s on 16 vCPUs (AMD EPYC)."]}